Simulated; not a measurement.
{"formula": "Rh2CrGa", "space_group": "P4/mmm", "property": "plasma frequency and Fermi velocity", "method": {"name": "r²SCAN", "program": "The DFT code and BoltzTraP2 26.3.1", "known_error": "In our tests on 28 metals, its plasma frequencies missed the measured ones by 13% in the median and were mostly too high, most of all in the magnets Fe and FeSn, at 1.7 and 2.6 times the measured."}, "notes": ["BoltzTraP2 interpolated the bands from 1183 irreducible k-points. The sums over the Fermi surface are at 300 K, without spin–orbit coupling. The plasma frequency is Drude's, unscreened. All electrons are taken to have one mean free path λ, which isn't calculated. Correlations that make electrons heavier are left out.", "These are the figures of the magnetic order that is given, and can change much with that order.", "The remaining notes are on the crystal's structure and ground state.", "r²SCAN puts the magnetic metals Cr, Fe and Co too low in energy beside many of their compounds, so one that has been made can seem unstable, most of all where that element is among its competing phases.", "r²SCAN can give a metal moments that are too large, or that the real one lacks, and can choose the wrong order."], "values": {"plasma_frequency_eV": 3.39, "rms_fermi_velocity_1e5_m_per_s": 3.27, "resistivity_times_mean_free_path_1e-16_ohm_m2": 15.1, "lowest_plasma_frequency_eV": 3.27, "highest_plasma_frequency_eV": 3.63, "resistivity_times_mean_free_path_along_best_axis_1e-16_ohm_m2": 14.6, "resistivity_times_mean_free_path_along_worst_axis_1e-16_ohm_m2": 15.4}, "structure": {"cell": {"a": 4.219, "c": 3.071}, "sites": [["Rh", "2e", 0, 0.5, 0.5], ["Cr", "1a", 0, 0, 0], ["Ga", "1c", 0.5, 0.5, 0]], "relaxed_in": "r²SCAN", "starting_structure": "a calculated one from the Open Quantum Materials Database"}, "ground_state": {"method": "r²SCAN", "program": "dft", "energy_above_hull_meV_per_atom": 9, "magnetic_order": "antiferromagnetic"}, "notes_on_the_results": {"notes": ["The plasma frequency is 3.27 eV in the ab plane and 3.63 along c, with a root mean square of 3.39. On their own k-mesh, these sums have 0.56 states per eV and atom at the Fermi level.", "The resistivity times λ is 15.4 × 10⁻¹⁶ Ω m² in the ab plane and 14.6 along c, with a harmonic mean of 15.1.", "The remaining notes are on the crystal's structure and ground state.", "The crystal lies 9 meV per atom above another structure of this formula, one from the Materials Project in space group Fm-3m."]}, "run_times": {"this_property": ["r²SCAN single point with band energies, 8 runs (8 atoms, 864 k-points, spin-polarised): from 12 s (bands at 320 k-points) to 43 s (bands at 453 k-points) on 16 vCPUs, summing to 2.5 min.", "BoltzTraP2, band interpolation and Boltzmann transport, 4 runs (8 atoms, 12 bands): from 6 s (75 irreducible k-points) to 14 s (1,183 irreducible k-points) on 4 vCPUs (Intel Xeon), summing to 33 s.", "Together these used 41 vCPU-minutes."]}}